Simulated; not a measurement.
{"formula": "V2Fe3Zn2", "space_group": "Cmmm", "property": "altermagnetism and spin splitting", "method": {"name": "r²SCAN", "program": "dft", "known_error": "Its classing of a given order agreed with a second analysis for all 137 antiferromagnets in our tests, so it is as sure as the calculated order and structure."}, "notes": ["The remaining notes are on the crystal's structure and ground state.", "r²SCAN puts the magnetic metals Cr, Fe and Co too low in energy beside many of their compounds, so one that has been made can seem unstable, most of all where that element is among its competing phases.", "r²SCAN can give a metal moments that are too large, or that the real one lacks, and can choose the wrong order."], "structure": {"cell": {"a": 2.961, "b": 21.174, "c": 2.953}, "sites": [["V", "4i", 0, 0.0694, 0], ["Fe", "2c", 0.5, 0, 0.5], ["Fe", "4j", 0, 0.3679, 0.5], ["Zn", "4i", 0, 0.2013, 0]], "relaxed_in": "r²SCAN", "starting_structure": "a calculated one from the Alexandria database"}, "values": {"is_altermagnet": false, "largest_spin_moment_within_a_sphere_μB": 2.46}, "ground_state": {"method": "r²SCAN", "program": "dft", "energy_above_hull_meV_per_atom": 149, "magnetic_order": "antiferromagnetic"}, "notes_on_the_results": {"notes": ["In the calculated order, spins are opposed in all of the Fe2–V pairs at 2.48 Å and in all of the Fe1–V pairs at 2.56 Å. An element's sites are numbered as they come in the structure. The real crystal's pattern can be another.", "It isn't an altermagnet, since a translation takes one spin's atoms to the other's, which makes the two spins' bands the same at every k-point. None of the orders that were searched is one."]}}